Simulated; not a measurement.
{"stack_from_the_bottom_up": "Cu(111) | about 7.5 O atoms per nm² | Ru(0001)", "subject": "The electrical resistance and the adhesion of a join that holds foreign atoms, such as an etch, a precursor or the air leaves, as at the floor of a via in a chip's wiring.", "series": ["Cu(111) | about 7.5 O atoms per nm² | another conductor (what changes is that conductor, and with it the match of the lattices)", "Ru(0001) | about 7.5 O atoms per nm² | another conductor (what changes is that conductor, and with it the match of the lattices)", "O between Cu(111) and Ru(0001) (what changes is its amount)", "About 7.5 foreign atoms per nm² between Cu(111) and Ru(0001) (what changes is their element)"], "method": {"structure": "Plane-wave PAW r²SCAN in our DFT code, at 0 K, with a smooth cutoff centred on 540 eV and no spin–orbit coupling. The slab has 128 atoms and 74 Å², with vacuum beyond it and a dipole correction. Its crystals share one plane lattice, at which each bulk was relaxed along the normal. Each lead's outer planes keep that bulk's spacing, and the upper ones move as one block. The rest was relaxed with 12 k-points in the plane and 0.2 eV of Gaussian smearing, without spin.", "search": "The learned potentials PET-MAD-XS and PET-MAD proposed forms, in 1,710 relaxations and short anneals. Those varied each crystal's translation and twin, the foreign atoms' places, and the number of each lead's atoms at its face (by whole formula units), which come from or go to its bulk. The first, independent searches ended 0.00, 0.06, 0.10 and 0.11 J/m² over PET-MAD's lowest, and others went on from their forms, so a lower one may well exist. r²SCAN relaxed 12 forms, and the lowest that kept both leads' crystals whole is given. The faces, their orientation and the repeat were chosen, and the foreign atoms were kept at the join and from forming a gas's molecules, so their loss wasn't tried.", "resistance": "Landauer transmission at zero bias between two semi-infinite perfect crystals, from plane-wave PAW DFT in our DFT code, in r²SCAN, PBEsol and LAK (the meta-GGA of Lebeda, Aschebrock and Kümmel), all on one structure. The junction's potential comes from a slab of 265 atoms, with about 15 Å or more of each crystal, k-points that span 38 Å or more, a Gaussian smearing of 0.1 eV and no search for lower electronic states. Each crystal's potential comes from a bulk run of its own. The plane waves fade out smoothly around 540 eV in r²SCAN, 510 eV in PBEsol and 570 eV in LAK. The conductance per area, G, is averaged over the electrons' energies at 300 K, with the atoms at rest, and is summed over 74 inequivalent k-points in r²SCAN, on a fixed mesh of 12×12. With G₁ and G₂ the perfect crystals' ballistic conductances, the specific resistance is 1/G − (1/G₁ + 1/G₂)/2, a formula that takes the arriving electrons' directions to be randomised. 1 fΩ m² is 10⁻¹⁵ Ω m².", "adhesion": "The work of separation is the least that was found for a cut at the join, with the foreign atoms free to take any place on either face, so a fast crack may need more. The leads' atoms only relax after each such move, though that can rebuild a face. None comes from or goes to the bulk on parting, so the faces keep any vacancies of the join. The potentials relaxed 873 partings, and r²SCAN their best 6. Those came from two independent searches, whose works differed by 0.03 J/m² (1.4%). They tried other places for the foreign atoms only in cuts that ran among them or within about a plane of the nearest, though then from any depth, and only relaxed the other cuts. Each half keeps the stack's plane lattice, and was shaken and relaxed by r²SCAN, with no other search for reconstructions. The energies are single points with 24 k-points and 0.15 eV of smearing, extrapolated to none, each with a search for lower electronic states, which tries other magnetic orders in r²SCAN only. PBEsol and RPBE use r²SCAN's structures, scaled evenly to their own mean volume of the two leads."}, "checks_and_errors": {"resistance": "This method missed its lab check. On sharp joins of 27 pairs of elemental metals, the main method differed from the resistances measured in cold, mostly sputtered multilayers by a factor of 1.8 on average, with 16 too high, and several off by over threefold. A magnet counted by a quarter of the sum of its two spins' resistances. Without the 4 pairs that mix most in those samples the mean factor was 1.6. Where two pairs' measurements differ by over 75%, it ordered them rightly 83% of the time. Through a layer of h-BN it was many orders of magnitude under the one measurement, whose transferred sheet may not have been in clean contact. We found no usable measurement for a conducting liner, a residue or a compound's join. As a second code, SIESTA with TBtrans repeated 88 of our smaller junctions in PBEsol, on the same structures and by the same formula. Of those, 53 had a liner or residue, and 81 were drawn at random. It gave no result on 2 more. It hadn't finished 2 more. Our DFT code's whole resistance differed from SIESTA's by a median 1.9%, and by at most 17%.", "adhesion": "Works of adhesion missed our lab check, on 12 similar pairs, nearly all with Cu. Clean cells at 0 K differed from the measurements, most of which were made hot, by 99% of their size on average (10 too high).", "our_tests_of_these_stacks": "In 12 stacks, longer leads with refined k-points moved the resistance by under 4%, but by 9% through graphene. In eight, denser k-points moved the work by under 1%. The structure is far less sure. Nearly tied forms have differed twofold in resistance. In ten such joins a repeat of 1.6 to 2 times the area, with nearly the same amount, changed the resistance by a median 11% and by up to 33%. It changed the work by a median 11% and by up to 43%, except that the weakest join's doubled. Those changes include any misses of the searches. In 12 drawn at random, a search of twice the effort from another seed ended over 0.01 J/m² lower twice and higher twice, by up to 0.09 J/m² (about 4% of a typical work). ", "limits": "A join with foreign atoms is in the lowest form that was found with the conductors' faces free to rearrange, and not as a process would leave it. Leads of one conductor are aligned or twinned, so their clean join has no ordinary grain boundary and little or no resistance, whereas two conductors' has its own. The repeat is too small for wide islands. Semilocal functionals can make an oxide or a halide conduct too well."}, "layers_in_r²SCAN": {"lower Cu": {"crystal": "fcc", "surface_cells": 13, "principal_strains_in_the_plane_percent": [1.4, 1.4], "strain_along_the_normal_percent": -1.0}, "O": {"atoms": {"O": 5}, "atoms_per_nm2": 6.8, "range_of_their_heights_A": 2.28}, "upper Ru": {"crystal": "hcp", "surface_cells": 12, "principal_strains_in_the_plane_percent": [-1.3, -1.3], "strain_along_the_normal_percent": 0.7, "least_angle_between_its_closest_rows_and_those_of_the_crystal_below_deg": 16}, "atoms_added_to_the_lower_and_the_upper_lead's_perfect_face": [-2, 0]}, "resistance": {"by_method": {"r²SCAN": {"specific_resistance_fOhm_m2": 1.34, "conductance_per_fOhm_m2": 0.4817, "perfect_crystal's_ballistic_conductance_per_fOhm_m2": {"lower Cu": 1.11, "upper Ru": 1.73}, "percent_of_channels_reflected": {"lower Cu": 56.6, "upper Ru": 72.2}, "percent_that_must_reflect_for_want_of_a_channel_at_the_same_wavevector_of_this_cell": {"lower Cu": 0.0, "upper Ru": 36.0}, "change_in_the_resistance_on_every_other_k_point_percent": -0.7}, "PBEsol": {"specific_resistance_fOhm_m2": 1.3, "conductance_per_fOhm_m2": 0.4894, "perfect_crystal's_ballistic_conductance_per_fOhm_m2": {"lower Cu": 1.11, "upper Ru": 1.72}, "percent_of_channels_reflected": {"lower Cu": 55.9, "upper Ru": 71.5}, "percent_that_must_reflect_for_want_of_a_channel_at_the_same_wavevector_of_this_cell": {"lower Cu": 0.0, "upper Ru": 35.0}, "change_in_the_resistance_on_every_other_k_point_percent": 0.0}, "LAK": {"specific_resistance_fOhm_m2": 1.36, "conductance_per_fOhm_m2": 0.4762, "perfect_crystal's_ballistic_conductance_per_fOhm_m2": {"lower Cu": 1.11, "upper Ru": 1.74}, "percent_of_channels_reflected": {"lower Cu": 57.2, "upper Ru": 72.6}, "percent_that_must_reflect_for_want_of_a_channel_at_the_same_wavevector_of_this_cell": {"lower Cu": 0.0, "upper Ru": 36.0}, "change_in_the_resistance_on_every_other_k_point_percent": -1.0}}, "range_across_methods_as_percent_of_their_mean": 4.6, "what_it_adds_to_a_via_of_10_by_10_nm_in_r²SCAN_ohm": 13.4}, "adhesion": {"the weakest cut": {"work_of_separation_J_m2": {"r²SCAN": 1.78, "PBEsol": 1.78, "RPBE": 0.96}, "O_atoms_on_each_half": {"lower": 0, "upper": 5}, "outer_layers_of_each_relaxed_half_ending_at_its_face": {"lower": "13 Cu / 13 Cu / 11 Cu", "upper": "12 Ru / 12 Ru / 5 O"}, "work_functions_of_the_parted_faces_in_r²SCAN_eV": {"lower half": 4.59, "upper half": 5.75}}}, "other_low_forms": [{"r²SCAN_energy_over_the_given_form_J_m2": 0.026, "atoms_added_to_the_lower_and_the_upper_lead's_perfect_face": [-1, -1], "r²SCAN_specific_resistance_fOhm_m2": 1.14}, {"r²SCAN_energy_over_the_given_form_J_m2": 0.052, "atoms_added_to_the_lower_and_the_upper_lead's_perfect_face": [-1, -1], "r²SCAN_specific_resistance_fOhm_m2": 1.09}], "with_copper_for_comparison": {"Cu(111) | about 7.5 O atoms per nm² | Cu(111)": {"specific_resistance_fOhm_m2": {"r²SCAN": 1.27, "PBEsol": 1.19, "LAK": 1.32}, "work_of_separation_J_m2": {"r²SCAN": 1.55, "PBEsol": 1.49, "RPBE": 0.67}}}, "bonds_and_charges_in_r²SCAN": {"O": {"its_atoms": {"O": {"atoms": 5, "mean_bader_charge_e": -1.03}}, "their_neighbours": {"O-O": {"shortest_A": 2.64}, "O-Cu": {"shortest_A": 1.85, "within_2.38_A": {"for_each_atom": 3.2, "mean_A": 1.99}}, "O-Ru": {"shortest_A": 1.96, "within_2.53_A": {"for_each_atom": 1.2, "mean_A": 1.97}}}, "the_leads'_atoms_within_its_range_of_heights": {"Cu": {"atoms": 11, "mean_bader_charge_e": 0.19}}, "the_leads'_atoms_that_it_touches_beyond_that_range": {"Cu": {"atoms": 7, "mean_bader_charge_e": 0.24}, "Ru": {"atoms": 5, "mean_bader_charge_e": 0.26}}}, "the leads' deeper relaxed planes": {"lower Cu": {"Cu": {"atoms": 19, "mean_bader_charge_e": 0.01}}, "upper Ru": {"Ru": {"atoms": 24, "mean_bader_charge_e": 0.01}}}, "net_bader_charge_e_per_nm2": {"O": -7.0}}, "notes": ["From the bottom up, the repeat's layers of atoms around the O are 13 Cu / 13 Cu / 3 O + 1 Cu / 10 Cu / 2 O / 12 Ru / 12 Ru, with 2.1, 1.3, 1.0, 1.1, 1.1 and 2.1 Å between their mean heights. The plane there that the fewest bonds between the leads' atoms cross has 58% as many as in the lower crystal, counting a bond as fading from 2.72 to 3.04 Å.", "On parting, 5 Cu of the leads moved by over 1 Å (up to 1.5), and the work includes whatever that rebuilding gains."], "structure": {"about": "The relaxed slab. Its first 26 atoms and its next 24 are perfect crystal, which the lower and the upper lead continue.", "cell_A": [[9.2423, 0.0, 0.0], [-4.6212, 8.0041, 0.0], [0.0, 0.0, 33.0]], "atoms_A": [["Cu", 4.977, 4.105, 8.544], ["Cu", 4.266, 6.567, 8.544], ["Cu", 8.176, 1.026, 8.544], ["Cu", -1.777, 3.489, 8.544], ["Cu", -2.488, 5.952, 8.544], ["Cu", 1.422, 0.41, 8.544], ["Cu", 0.711, 2.873, 8.544], ["Cu", 0.0, 5.336, 8.544], ["Cu", -0.711, 7.799, 8.544], ["Cu", 3.199, 2.258, 8.544], ["Cu", 2.488, 4.72, 8.544], ["Cu", 1.777, 7.183, 8.544], ["Cu", 5.688, 1.642, 8.544], ["Cu", 3.91, 5.131, 6.5], ["Cu", 3.199, 7.594, 6.5], ["Cu", 7.11, 2.052, 6.5], ["Cu", 6.399, 4.515, 6.5], ["Cu", -3.555, 6.978, 6.5], ["Cu", 0.355, 1.437, 6.5], ["Cu", -0.355, 3.899, 6.5], ["Cu", -1.066, 6.362, 6.5], ["Cu", 2.844, 0.821, 6.5], ["Cu", 2.133, 3.284, 6.5], ["Cu", 1.422, 5.747, 6.5], ["Cu", 5.332, 0.205, 6.5], ["Cu", 4.621, 2.668, 6.5], ["Ru", 4.149, 3.179, 23.6], ["Ru", 6.46, 1.845, 23.6], ["Ru", 8.77, 0.511, 23.6], ["Ru", -2.782, 7.181, 23.6], ["Ru", -0.472, 5.847, 23.6], ["Ru", 1.839, 4.513, 23.6], ["Ru", 1.839, 1.845, 23.6], ["Ru", 4.149, 0.511, 23.6], ["Ru", 1.839, 7.181, 23.6], ["Ru", 4.149, 5.847, 23.6], ["Ru", 6.46, 4.513, 23.6], ["Ru", -0.472, 3.179, 23.6], ["Ru", 5.69, 3.179, 25.746], ["Ru", 8.0, 1.845, 25.746], ["Ru", 1.069, 0.511, 25.746], ["Ru", -1.242, 7.181, 25.746], ["Ru", 1.069, 5.847, 25.746], ["Ru", 3.379, 4.513, 25.746], ["Ru", 3.379, 1.845, 25.746], ["Ru", 5.69, 0.511, 25.746], ["Ru", 3.379, 7.181, 25.746], ["Ru", 5.69, 5.847, 25.746], ["Ru", -1.242, 4.513, 25.746], ["Ru", 1.069, 3.179, 25.746], ["Cu", 8.781, 0.472, 14.979], ["Cu", 1.665, 4.572, 14.911], ["Cu", 4.076, 0.402, 15.044], ["Cu", 3.956, 6.018, 14.859], ["Cu", 1.75, 1.862, 14.903], ["Cu", -0.369, 3.111, 15.043], ["Cu", 3.766, 3.518, 14.322], ["Cu", 1.771, 7.157, 14.941], ["Cu", 6.623, 1.707, 15.039], ["Cu", -0.455, 5.87, 14.944], ["Cu", -2.837, 7.379, 15.048], ["Cu", 7.21, 1.898, 12.474], ["Cu", 6.259, 4.48, 12.764], ["Cu", -3.651, 6.962, 12.715], ["Cu", 0.393, 1.397, 12.756], ["Cu", -0.309, 3.941, 12.666], ["Cu", -0.977, 6.461, 12.517], ["Cu", 2.778, 0.846, 12.703], ["Cu", 2.051, 3.287, 12.667], ["Cu", 1.4, 5.781, 12.743], ["Cu", 5.368, 0.187, 12.684], ["Cu", 4.599, 2.675, 12.331], ["Cu", 3.819, 5.114, 12.551], ["Cu", 3.201, 7.534, 12.789], ["Cu", 6.088, 3.093, 10.533], ["Cu", 5.332, 5.53, 10.617], ["Cu", 9.215, -0.001, 10.652], ["Cu", -0.658, 2.468, 10.568], ["Cu", -1.428, 4.918, 10.59], ["Cu", -2.176, 7.391, 10.587], ["Cu", 1.777, 1.84, 10.614], ["Cu", 1.059, 4.332, 10.616], ["Cu", 0.378, 6.769, 10.586], ["Cu", 4.233, 1.154, 10.547], ["Cu", 3.515, 3.705, 10.515], ["Cu", 2.829, 6.173, 10.576], ["Cu", 6.752, 0.583, 10.566], ["Ru", 5.77, 3.156, 17.239], ["Ru", 8.022, 1.824, 17.209], ["Ru", 1.07, 0.52, 17.191], ["Ru", -1.226, 7.217, 17.204], ["Ru", 1.058, 5.854, 17.166], ["Ru", 3.308, 4.593, 17.151], ["Ru", 3.341, 1.779, 17.189], ["Ru", 5.706, 0.501, 17.21], ["Ru", 3.373, 7.179, 17.177], ["Ru", 5.661, 5.923, 17.156], ["Ru", -1.197, 4.519, 17.158], ["Ru", 1.033, 3.19, 17.176], ["Ru", 4.154, 3.182, 19.332], ["Ru", 6.471, 1.837, 19.3], ["Ru", 8.775, 0.507, 19.304], ["Ru", -2.787, 7.177, 19.288], ["Ru", -0.476, 5.836, 19.276], ["Ru", 1.843, 4.514, 19.277], ["Ru", 1.845, 1.854, 19.281], ["Ru", 4.144, 0.513, 19.296], ["Ru", 1.839, 7.18, 19.294], ["Ru", 4.153, 5.838, 19.254], ["Ru", 6.465, 4.518, 19.344], ["Ru", -0.47, 3.191, 19.301], ["Ru", 5.696, 3.177, 21.465], ["Ru", 8.009, 1.843, 21.466], ["Ru", 1.077, 0.512, 21.441], ["Ru", -1.233, 7.184, 21.463], ["Ru", 1.073, 5.844, 21.438], ["Ru", 3.376, 4.517, 21.464], ["Ru", 3.382, 1.845, 21.451], ["Ru", 5.695, 0.506, 21.465], ["Ru", 3.385, 7.175, 21.445], ["Ru", 5.691, 5.853, 21.47], ["Ru", -1.236, 4.516, 21.454], ["Ru", 1.069, 3.179, 21.46], ["O", -2.228, 5.993, 13.863], ["O", 4.982, 1.715, 13.973], ["O", 4.189, 3.172, 16.089], ["O", 6.442, 4.551, 15.996], ["O", -1.846, 3.236, 13.81]]}, "run_times": ["r²SCAN relaxation of a bulk crystal, in our DFT code, 2 runs (1 to 2 atoms): 5 to 13 s each on 8 vCPUs (AMD EPYC).", "r²SCAN relaxation of the bulk crystals on their common plane lattice, in our DFT code (1 atoms): 12 s on 16 vCPUs (AMD EPYC).", "search for the stack's forms with the learned potentials PET-MAD-XS and PET-MAD, 7 runs (128 to 130 atoms): 1,587 to 7,309 s each on 16 vCPUs (AMD EPYC, Intel Xeon).", "r²SCAN relaxation of the stack, in our DFT code, 12 runs (127 to 130 atoms): 17 to 37 s each on one H200.", "r²SCAN single point of a strained bulk crystal, in our DFT code, 2 runs (1 to 2 atoms): 26 to 30 s each on 16 vCPUs (AMD EPYC).", "r²SCAN single point, in our DFT code, 5 runs (63 to 128 atoms): 31 to 112 s each on one H200.", "search for the weakest cut with the learned potentials PET-MAD-XS and PET-MAD, 2 runs (128 atoms): 238 to 295 s each on 16 vCPUs (AMD EPYC, Intel Xeon).", "r²SCAN relaxation of one of the parted halves, in our DFT code, 12 runs (54 to 74 atoms): 10 to 19 s each on one H200.", "PBEsol relaxation of a bulk crystal, in our DFT code (1 atoms): 4 s on 8 vCPUs (AMD EPYC).", "PBEsol relaxation of a bulk crystal, in our DFT code (2 atoms): 8 s on 16 vCPUs (AMD EPYC).", "PBEsol single point, in our DFT code, 3 runs (63 to 128 atoms): 19 to 47 s each on one H200.", "RPBE relaxation of a bulk crystal, in our DFT code (1 atoms): 5 s on 8 vCPUs (AMD EPYC).", "RPBE relaxation of a bulk crystal, in our DFT code (2 atoms): 6 s on 16 vCPUs (AMD EPYC).", "RPBE single point, in our DFT code, 3 runs (63 to 128 atoms): 17 to 48 s each on one H200.", "r²SCAN transmission in our DFT code, 3 runs (265 atoms): 172 to 190 s each on one H200.", "PBEsol transmission in our DFT code (265 atoms): 155 s on one H200.", "LAK transmission in our DFT code (265 atoms): 172 s on one H200."]}